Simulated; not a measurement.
{"formula": "LiIn3F6", "space_group": "Fm-3m", "property": "relaxed structure and formation energy", "method": {"name": "r²SCAN", "program": "dft", "known_error": "On oxides and halides in our tests, it missed measured formation enthalpies by 0.07 eV per atom and volumes by 1% on average. Its competing phases and elements may have used any of our builds. Put on one zero, their energies agreed within 0.13 meV per atom in nine of ten, but about one magnetic run in fifty ended in another state."}, "notes": ["A learned potential took the relaxation's first steps, and DFT finished it. No distortion of lower symmetry was looked for, except any that an order of spins or orbitals brings, so the crystal may be unstable against one.", "The hull is built from a list of measured and predicted phases of these elements, in the same method. Most of those were relaxed by a learned potential and then loosely by DFT, which in a few left the potential's cell as it was.", "A label such as In1 counts that element's sites, in the structure's order.", "The formation energy is relative to bcc Li, tetragonal In and F₂ molecules.", "Our list of phases has no other structure of this formula, so none was compared.", "The gap of a halide in r²SCAN is typically 25 to 35% too narrow, by our tests."], "structure": {"cell": {"a": 8.375}, "sites": [["Li", "4a", 0, 0, 0], ["In", "4b", 0.5, 0.5, 0.5], ["In", "8c", 0.25, 0.25, 0.25], ["F", "24e", 0.2504, 0, 0]], "relaxed_in": "r²SCAN", "before_relaxation": {"source": "a calculated one from the Alexandria database", "space_group": "Fm-3m", "cell": {"a": 8.521}, "sites": [["Li", "4a", 0, 0, 0], ["In", "4b", 0.5, 0.5, 0.5], ["In", "8c", 0.25, 0.25, 0.25], ["F", "24e", 0.2511, 0, 0]]}}, "values": {"formation_energy_eV_per_atom": -2.447, "energy_above_hull_meV_per_atom": 74, "cohesive_energy_eV_per_atom": 3.85, "band_gap_eV": 3.05, "gap_is_direct": true, "least_direct_gap_eV": 3.05, "density_g_per_cm3": 5.26, "volume_Å3_per_atom": 14.68, "magnetic_order": "none", "dimensions_of_bonding": 3, "is_polar": false, "nearest_neighbours_Å": {"In–F": 2.09, "Li–F": 2.1}, "neighbours": {"Li": "6 F at 2.10 Å [LiF₆ octahedron]", "In1": "6 F at 2.09 Å [InF₆ octahedron]", "In2": "12 F at 2.96 Å [InF₁₂ cuboctahedron]", "F": "5 In (1 at 2.09 and 4 at 2.96 Å) and 1 Li at 2.10 Å"}, "shortest_distances_of_other_pairs_Å": {"Li–In": 3.63, "In–In": 3.63}, "lowest_mixture_of_other_formulas": [{"formula": "LiInF4", "space_group": "I4_1/a", "share_of_atoms": 0.6, "formation_energy_eV_per_atom": -2.953, "structure_is_from": "our own calculations"}, {"formula": "InF2", "space_group": "C2/c", "share_of_atoms": 0.3, "formation_energy_eV_per_atom": -2.498, "structure_is_from": "Alexandria"}, {"formula": "In", "share_of_atoms": 0.1}], "energy_above_that_mixture_meV_per_atom": 74}, "notes_on_the_results": {"notes": ["Through its 6 F, Li shares faces with 8 In, and corners with 6 In. Through its 6 F, In1 shares faces with 8 In, and corners with 6 Li. Through its 12 F, In2 shares faces with 4 Li and 10 In, and corners with 12 In.", "The relaxed crystal is itself among the listed phases, one from Alexandria.", "No moments survive from a start with parallel spins.", "The band gap is direct, at X."]}, "run_times": {"relaxation_and_ground_state": ["The learned potential PET-MAD, first guess at the structure, which DFT may not use (10 atoms): 9 s on 4 vCPUs (Intel Xeon).", "r²SCAN single point (10 atoms, 4×4×4 k-mesh, spin-polarised): 5 s on 4 vCPUs (Intel Xeon).", "r²SCAN relaxation, 2 runs (10 atoms): 6 s (7×7×7 k-mesh, 2 steps) and 10 s (4×4×4 k-mesh, 5 steps) on 4 vCPUs (Intel Xeon).", "r²SCAN single point with band energies, 3 runs (10 atoms, 4×4×4 k-mesh): from 4 s (bands at 11 k-points) to 10 s (bands at 33 k-points) on 4 vCPUs (Intel Xeon), summing to 20 s.", "Together these used 3.3 vCPU-minutes."]}}